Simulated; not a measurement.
{"property": "how strain changes a hop's barrier", "host": "bixbyite In2O3", "formula": "In2O3", "defect": "an interstitial Zn", "symbol": "Zn_i", "method": "Plane-wave PAW DFT, in a supercell of 160 sites with one k-point away from Γ, Gaussian smearing of 0.01 eV and no symmetry, at 0 K and without vibrations, dispersion or spin–orbit coupling. The starts are the lowest form and the highest saddle of the lowest path for long-range travel that a search with elastic bands had found in r²SCAN, without strain and with an older build. r²SCAN relaxed the atoms to 0.005 eV/Å without strain, and to 0.01 at each strain of the series. The saddle, to twice those forces, came from a minimum-mode search that tested its curvature and order once but not its ends, and was mostly followed by relaxations across that mode and our own Newton steps along it. HSE06 and PBEsol each moved the atoms again, without strain. Each method has its own lattice and elastic constants, and its cutoff's middle is 570 eV in r²SCAN, 510 eV in HSE06 and 510 eV in PBEsol. Each relaxed cell was searched for lower electronic states. A strained one starts from the unstrained structure and magnetic order, so another form may come lower under strain. Dipoles come from the stress less the perfect supercell's, averaged over the defect's own symmetry. Charged formation energies have Kumagai and Oba's correction, with r²SCAN's static permittivity and its slope in the strain. Their dipoles take the band edge's own slope, in place of the program's estimated offset. A barrier is a plain difference of energies.", "known_error": "This kind missed its check against measurements. The main methods missed five measured migration volumes, all small, by 93% of their mean size on average. Only one was in a host with a gap, germanium, where r²SCAN has the right sign but over twice the size. No saddle's anisotropy was checked. A migration volume can depend on the supercell's size, mostly in oxides and Ge. In r²SCAN a larger supercell changed 13 of 77 migration volumes by over 10% and 0.5 Å³, with a median of 19% among those. Ten of them were among the 32 in oxides, and two among the five in Ge.", "definitions": "Strain and stress are positive in tension. The conventional cell's a lies along x and its b in the plane of x and y, and tensors are listed as xx, yy, zz, yz, xz and xy. The elastic dipole is minus the formation energy's slope in the strain, with the atoms' chemical potentials fixed. The relaxation volume is that energy's slope in the pressure, where 1 Å³ is 6.24 meV/GPa. It's the crystal's change of volume at a fixed number of sites. An atom's listed neighbours are only its nearest, and may leave out bonds that are over about a tenth longer. A charged defect's values depend on where its electrons go, and have the Fermi level tied to the valence band's top unless they name the conduction band. Where a strain splits either edge, dipoles and slopes take its mean. The barrier is the saddle's energy over the lowest form's, which needn't lie beside it, and leaves out the defect's formation. The migration dipole is the saddle's less the mean over the lowest form's orientations, and a positive migration volume means that pressure raises the barrier. Under biaxial strain the crystal is a film on the named plane with a free face, and under uniaxial stress a bar along the named direction with free sides, both by linear elasticity. Slopes are for the printed orientation under each equivalent plane or direction. The series takes at each sign the one that lowers the energy most, as if the defect could turn, and does so for the form and the saddle separately, so it gives the easiest copy of this hop, which needn't be enough for long-range travel. The barrier's slopes hold only while a strain splits the lowest form's orientations by less than kT.", "notes": ["This charge needn't be the stable one at a given Fermi level."], "host_crystal": {"space_group": "Ia-3", "a_b_c_Å": {"r²SCAN": [10.157, 10.157, 10.157], "HSE06": [10.139, 10.139, 10.139], "PBEsol": [10.161, 10.161, 10.161]}, "volume_per_atom_Å3": {"r²SCAN": 13.1, "HSE06": 13.03, "PBEsol": 13.11}, "bulk_modulus_GPa": {"r²SCAN": 169, "HSE06": 171, "PBEsol": 159}, "elastic_constants_in_r²SCAN_GPa": {"C11": 254, "C12": 127, "C44": 65}, "band_gap_eV": {"r²SCAN": 1.67, "HSE06": 2.64, "PBEsol": 1.04}, "gap_under_pressure_meV_per_GPa": {"r²SCAN": 33.7, "HSE06": 37.1, "PBEsol": 33.1}}, "lowest_form": {"charge": 2, "net_spin_μB": 0, "structure_in_r²SCAN": {"point_group_within_0.1_Å": "3", "in_words": "One Zn lies between the sites, with 3 O at 2.08 Å, 3 O at 2.29 Å and 4 In at 2.59 to 2.66 Å. The host's other largest moves are In by 0.47 Å.", "nearest_atoms_Å": ["Zn 0.00 0.00 0.00", "O -2.07 0.10 -0.14", "O 0.10 0.14 2.07", "O 0.13 -2.07 -0.10", "O -0.22 0.12 -2.28", "O 0.12 2.28 0.22", "O 2.28 -0.22 -0.12", "In -1.50 -1.50 1.50", "In 1.78 1.44 1.34", "In 1.44 -1.34 -1.79", "In -1.34 1.78 -1.44"]}, "Bader_charges_and_volumes_in_r²SCAN": "Zn +1.24 e and 8.8 Å³; the perfect host's In +1.96 e and 12.3 Å³; the perfect host's O -1.30 e and 13.6 Å³", "elastic_dipole_eV": {"r²SCAN": [8.9, 8.9, 8.9, -1.4, -1.4, 1.4], "HSE06": [8.8, 8.8, 8.8, -1.4, -1.4, 1.4], "PBEsol": [8.7, 8.7, 8.7, -1.3, -1.3, 1.3]}, "relaxation_volume_Å3": {"r²SCAN": 8.4, "HSE06": 8.2, "PBEsol": 8.8}, "relaxation_volume_with_the_Fermi_level_at_the_conduction_band_Å3": {"r²SCAN": 19.2, "HSE06": 20.1, "PBEsol": 19.4}}, "saddle": {"charge": 2, "net_spin_μB": 0, "structure_in_r²SCAN": {"point_group_within_0.1_Å": "1", "in_words": "One Zn lies between the sites, with 3 O at 1.84 to 1.90 Å and 2 In at 2.58 to 2.62 Å. The host's other largest moves are In by 0.54 Å and In by 0.31 Å.", "nearest_atoms_Å": ["Zn 0.00 0.00 0.00", "O -1.58 -0.87 -0.39", "O 0.91 1.53 -0.55", "O 0.41 -0.79 1.68", "In -0.73 0.82 -2.34", "In 2.28 0.72 1.07"]}, "Bader_charges_and_volumes_in_r²SCAN": "Zn +1.17 e and 10.0 Å³", "elastic_dipole_eV": {"r²SCAN": [15.0, 16.8, 12.9, -2.5, 4.1, 3.3], "HSE06": [14.9, 16.7, 12.8, -2.7, 4.4, 3.6], "PBEsol": [14.3, 16.1, 12.6, -2.5, 3.9, 3.0]}, "relaxation_volume_Å3": {"r²SCAN": 14.1, "HSE06": 13.9, "PBEsol": 14.4}, "relaxation_volume_with_the_Fermi_level_at_the_conduction_band_Å3": {"r²SCAN": 24.9, "HSE06": 25.7, "PBEsol": 25.0}}, "hop": {"largest_moves_between_its_ends": "Zn by (1.2, -1.0, -1.3) Å", "barrier_eV": {"r²SCAN": 0.43, "HSE06": 0.45, "PBEsol": 0.38}, "migration_dipole_eV": {"r²SCAN": [6.1, 7.9, 4.0, -2.5, 4.1, 3.3], "HSE06": [6.1, 8.0, 4.0, -2.7, 4.4, 3.6], "PBEsol": [5.6, 7.4, 3.8, -2.5, 3.9, 3.0]}, "migration_volume_Å3": {"r²SCAN": 5.7, "HSE06": 5.6, "PBEsol": 5.6}, "slopes_of_the_barrier": {"meV_per_%_of_biaxial_strain": {"(0 0 1)": {"r²SCAN": -99, "HSE06": -101, "PBEsol": -92}, "(0 1 0)": {"r²SCAN": -22, "HSE06": -23, "PBEsol": -20}, "(1 0 0)": {"r²SCAN": -58, "HSE06": -60, "PBEsol": -56}}, "meV_per_%_of_strain_under_uniaxial_stress": {"[1 1 0]": {"r²SCAN": -77, "HSE06": -82, "PBEsol": -71}, "[1 -1 0]": {"r²SCAN": 10, "HSE06": 13, "PBEsol": 10}, "[1 0 -1]": {"r²SCAN": 46, "HSE06": 51, "PBEsol": 45}, "[1 0 1]": {"r²SCAN": -62, "HSE06": -66, "PBEsol": -58}, "[0 1 -1]": {"r²SCAN": -53, "HSE06": -57, "PBEsol": -51}, "[0 1 1]": {"r²SCAN": 14, "HSE06": 16, "PBEsol": 14}}}, "classical_rates_with_an_assumed_prefactor_of_1e13_per_s": {"at_400_°C": {"log10_of_hops_per_s": {"r²SCAN": 9.7, "HSE06": 9.7, "PBEsol": 10.2}, "factor_at_1_GPa_of_pressure": {"r²SCAN": 0.54, "HSE06": 0.55, "PBEsol": 0.55}, "range_of_the_methods_in_decades": 0.5}}}, "agreement_of_the_methods": "Each of the defect's volumes and slopes has 3 methods. Of the 14 that aren't close to zero, they agree on every sign, and their range is a median 9% of the largest size.", "series_in_r²SCAN": {"hydrostatic_pressure": {"volume_change_%": [-1.5, 0.0, 1.5], "pressure_GPa": [2.63, 0.0, -2.44], "lowest_form": {"mean_distance_from_Zn_to_its_6_nearest_O_Å": [2.173, 2.185, 2.197]}, "saddle": {"mean_distance_from_Zn_to_its_3_nearest_O_Å": [1.862, 1.869, 1.877]}, "barrier_eV": [0.527, 0.434, 0.348]}, "biaxial_strain_on_(0 0 1)_unless_another_is_named": {"strain_%": [-2.0, -1.0, 0.0, 1.0, 2.0], "stress_GPa": [-5.35, -2.6, 0.0, 2.47, 4.81], "volume_change_per_unit_strain": 1.0, "lowest_form": {"mean_distance_from_Zn_to_its_6_nearest_O_Å": [2.182, 2.182, 2.185, 2.202, 2.237]}, "saddle": {"plane": ["(0 1 0)", "(0 1 0)", null, "(0 0 1)", "(0 0 1)"], "mean_distance_from_Zn_to_its_3_nearest_O_Å": [1.866, 1.865, 1.869, 1.874, 1.879]}, "barrier_eV": [0.525, 0.469, 0.434, 0.345, 0.287]}, "uniaxial_stress_along_[1 1 0]_unless_another_is_named": {"strain_%": [-1.0, 0.0, 1.0], "stress_GPa": [-1.76, 0.0, 1.7], "volume_change_per_unit_strain": 0.34, "lowest_form": {"direction": ["[1 -1 0]", null, "[1 1 0]"], "mean_distance_from_Zn_to_its_6_nearest_O_Å": [2.188, 2.185, 2.189]}, "saddle": {"direction": ["[1 0 -1]", null, "[1 1 0]"], "mean_distance_from_Zn_to_its_3_nearest_O_Å": [1.867, 1.869, 1.872]}, "barrier_eV": [0.413, 0.434, 0.375]}}, "run_times": ["r²SCAN relaxation and search for lower states of the perfect supercell, in the DFT code (160 atoms): 91 s on 16 vCPUs (AMD EPYC).", "r²SCAN relaxation and search for lower states, in the DFT code (161 atoms): 146 s on 16 vCPUs (Intel Xeon).", "r²SCAN relaxations and searches for lower states under strain of the perfect supercell, in the DFT code, 6 runs (160 atoms): 141 to 301 s each on 16 vCPUs (AMD EPYC).", "r²SCAN relaxations and searches for lower states under strain, in the DFT code (161 atoms): 911 s on 16 vCPUs (Intel Xeon).", "r²SCAN saddle search and search for lower states, in the DFT code (161 atoms): 424 s on 16 vCPUs (Intel Xeon).", "r²SCAN saddle searches and searches for lower states under strain, in the DFT code (161 atoms): 870 s on 16 vCPUs (AMD EPYC).", "HSE06 relaxation and search for lower states of the perfect supercell, in the DFT code (160 atoms): 33 s on one H200.", "HSE06 relaxation and search for lower states, in the DFT code (161 atoms): 31 s on one H200.", "HSE06 saddle search and search for lower states, in the DFT code (161 atoms): 38 s on one H200.", "PBEsol relaxation and search for lower states of the perfect supercell, in the DFT code (160 atoms): 94 s on 8 vCPUs (AMD EPYC).", "PBEsol relaxation and search for lower states, in the DFT code (161 atoms): 104 s on 8 vCPUs (AMD EPYC).", "PBEsol saddle search and search for lower states, in the DFT code (161 atoms): 104 s on 8 vCPUs (AMD EPYC)."]}